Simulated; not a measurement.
{"formula": "Ba2RuO2Se2", "space_group": "C2/m", "property": "Bader charges", "method": {"name": "r²SCAN, with Bader's analysis of the density", "program": "our DFT code", "known_error": "In our tests on over 100 crystals, our DFT code's and VASP's mean charges of an element differed by 0.01 e in the median, and by about 0.3 e at most, in perchlorates, where our DFT code's match a calculation with all the electrons."}, "notes": ["A Bader charge is not an oxidation state: in a salt it's usually smaller, and in an alloy it also counts how the atoms share the space.", "Our own script averages the atoms' charges, and gives any maximum of the density on a bond between two like atoms of a non-metal or metalloid to those atoms.", "The remaining notes are on the crystal's structure and ground state.", "r²SCAN can choose the wrong magnetic order, or give one to a crystal that really has none."], "caution": "The crystal's structure or ground state is in some doubt; see the notes after the results.", "structure": {"cell": {"a": 12.358, "b": 4.033, "c": 7.229, "beta": 120.27}, "sites": [["Ba", "4i", 0.19, 0, 0.727], ["Ru", "2a", 0, 0, 0], ["O", "4i", 0.1737, 0, 0.0769], ["Se", "4i", 0.46, 0, 0.7372]], "relaxed_in": "r²SCAN", "starting_structure": "a calculated one from the Alexandria database"}, "values": {"mean_charges_e": {"Ba": 1.51, "Ru": 1.2, "O": -1.2, "Se": -0.91}, "mean_basin_volumes_Å3": {"Ba": 25.5, "Ru": 14.4, "O": 13.8, "Se": 31.4}}, "ground_state": {"method": "r²SCAN", "program": "our DFT code", "energy_above_hull_meV_per_atom": 57, "magnetic_order": "antiferromagnetic"}, "notes_on_the_results": {"notes": ["The remaining notes are on the crystal's structure and ground state.", "Without a U, the gap in r²SCAN of a compound with moments on an open d shell can be several times too narrow.", "The ground state leaves out spin–orbit coupling, which is strong on Ru, and can change or remove the moments, and with them the order and any gap."]}, "run_times": {"this_property": ["Our DFT code, r²SCAN single point with Bader charges (14 atoms, 144 k-points, spin-polarised): 28 s on 16 vCPUs (AMD EPYC)."]}}